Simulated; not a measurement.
{"formula": "ScPdAl", "space_group": "Pnma", "property": "optical response and colour of a metal", "method": {"name": "r²SCAN", "program": "dft", "known_error": "In our tests on 21 metals, its reflectance near 633 nm missed the measured one by 4 percentage points in the median, but by 19 to 28 in copper, TiN and AuAl₂, and in an earlier test by 38 in VN."}, "notes": ["The spectrum is that of independent particles, without local fields or spin–orbit coupling. The free electrons' damping isn't calculated, but taken as 0.1 eV. The transitions between bands are smeared by 0.1 eV, and their lifetimes, which would smooth peaks and dips, are left out.", "A reflectance is a flat surface's at normal incidence, and the colour is that of its mirror reflection in daylight. They and ε are means over polarisations. The film is free-standing and has that mean ε, and the sunlight is AM1.5G. The sphere is far smaller than the wavelength, and a value for a range is a mean over photon energy.", "The lowest plasmon is taken as the first energy at which ε₁ rises through zero with an ε₂ under 2, or under 5 if that zero is sharp. The strongest peak of energy loss can lie far higher. Over 8 eV ε₁ often grazes zero, so the plasmon can be many eV wide, and another zero could have counted. Its energy hasn't been tested against measurement."], "structure": {"cell": {"a": 6.467, "b": 4.326, "c": 7.534}, "sites": [["Sc", "4c", 0.0281, 0.25, 0.1839], ["Pd", "4c", 0.2616, 0.25, 0.8851], ["Al", "4c", 0.1497, 0.25, 0.5618]], "relaxed_in": "r²SCAN", "starting_structure": "a calculated one from the Alexandria database"}, "values": {"unscreened_plasma_energy_of_free_electrons_eV": 3.76, "least_unscreened_plasma_energy_over_polarisations_eV": 2.81, "polarisation_of_plasmon_and_onset": "along a", "lowest_plasmon_eV": 13.63, "interband_onset_eV": null, "reflectance_percent": {"450 nm": 51, "550 nm": 58, "633 nm": 58, "650 nm": 58}, "permittivity_at_633_nm": {"ε1": -2.0, "ε2": 21}, "interband_ε2": {"0.5 eV": 48, "0.75 eV": 44, "1 eV": 41, "1.25 eV": 30, "1.5 eV": 26, "2 eV": 21, "3 eV": 8.4, "5 eV": 9.1}, "plasmonic_quality_−ε1/ε2_at_633_nm": 0.1, "colour_CIELAB": {"L*": 80, "a*": -1, "b*": 6, "C*": 7}, "sunlight_absorbed_by_an_opaque_piece_percent": 40, "daylight_through_a_10_nm_film_percent": 24, "width_of_hyperbolic_range_eV": 0.0, "absorption_of_a_small_sphere_in_water_um2_per_um3": {"400 to 700 nm": 20, "700 to 1350 nm": 5.0}, "mean_interband_ε2_from_800_to_2500_nm": 37}, "ground_state": {"method": "r²SCAN", "program": "dft", "energy_above_hull_meV_per_atom": 0, "magnetic_order": "none"}, "notes_on_the_results": {"notes": ["The free electrons' plasma energy is 3.76 eV (4.2 along a, 4.1 along b and 2.8 along c). The plasmon is given for light polarised along a, where the crystal conducts best. That polarisation's ε₁ first rises through zero at 3.58 eV, but with an ε₂ of 9.1 that is too damped to count as a plasmon. The lowest zero that is sharp, or has little loss, is the plasmon at 13.63 eV.", "For light polarised along a, the ε₂ of the transitions between bands is already over 1 at 0.3 eV, the lowest energy that is looked at, so no onset is given. A clear window, in which it stays under 1 just above the plasmon, is looked for only where the plasmon lies under 5 eV.", "At 633 nm, by axis, ε is −9.4 + 14i along a, −0.99 + 15i along b and 4.3 + 34i along c. Depending on the polarisation, it reflects 64% along a, 50% along b and 60% along c, a contrast of 15 points by the unrounded values.", "The absorption of a small sphere of it in water has no strong, clear peak between 0.5 and 5 eV, but rises to 54 μm² per μm³ by 5 eV. The sphere's plasmon needs ε₁ near −3.5 and a small ε₂.", "From 0.39 eV to 2.04 eV, ε₁ is negative for one polarisation and positive for another, and that is the widest of several such stretches. But to count as hyperbolic it has to be larger in size than ε₂ in both, and no such range is 0.05 eV wide. Within that stretch it comes nearest at 0.79 eV, where ε is −15 + 74i along a, −11 + 25i along b and 18 + 40i along c."]}, "run_times": {"this_property": ["r²SCAN single point with independent-particle optics (12 atoms, 280 k-points, 140-point k-mesh for the optics, 169 bands, k·p interpolation between the k-points): 2.3 min on 4 vCPUs (AMD EPYC)."]}}